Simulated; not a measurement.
{"formula": "C18H10N4", "space_group": "C2/c", "property": "effective masses", "method": {"name": "r²SCAN+rVV10 without spin–orbit coupling or phonons, as the bare bands' conductivity masses, averaged over each edge's carriers at 300 K", "program": "The DFT code and BoltzTraP2 26.3.1"}, "notes": ["A carrier's mass is the harmonic mean over directions.", "The distance to the next band is the least at one k-point, among the states within 0.1 eV of the edge.", "A density-of-states mass gives the effective density of states at 300 K, and can lie under the conductivity mass where a band isn't parabolic.", "Values are capped at 50 mₑ. A heavier mass is only rough, and the interpolation's noise can make it far too light.", "Coordinates of k are in the reciprocal axes of the conventional cell.", "The remaining notes are on the crystal's structure and ground state.", "In a crystal of molecules, the gap in r²SCAN+rVV10 was typically 35 to 45% narrower than by G₀W₀ in our tests."], "caution": "Some of these results are doubtful; see the notes after them.", "structure": {"cell": {"a": 25.661, "b": 6.617, "c": 7.979, "beta": 99.32}, "sites": [["C", "8f", 0.0217, 0.2365, 0.486], ["C", "8f", 0.0241, 0.272, 0.3144], ["C", "8f", 0.0672, 0.2218, 0.6057], ["C", "8f", 0.0742, 0.2968, 0.2685], ["C", "8f", 0.1165, 0.2429, 0.5566], ["C", "8f", 0.1198, 0.2815, 0.3873], ["C", "8f", 0.1595, 0.2183, 0.8598], ["C", "8f", 0.167, 0.206, 0.6827], ["C", "8f", 0.2106, 0.3383, 0.6567], ["H", "8f", 0.0161, 0.2136, 0.9733], ["H", "8f", 0.0642, 0.1905, 0.7371], ["H", "8f", 0.0783, 0.3278, 0.1383], ["H", "8f", 0.1579, 0.2975, 0.3463], ["H", "8f", 0.1803, 0.0503, 0.6637], ["N", "8f", 0.1528, 0.2265, 0.9989], ["N", "8f", 0.2452, 0.4395, 0.633]], "relaxed_in": "r²SCAN+rVV10", "starting_structure": "a measured one from the Crystallography Open Database"}, "values": {"electron_mass_mₑ": 2.9, "electron_masses_by_direction_mₑ": {"along c": 1.7, "along b": 2.6, "normal to the bc plane": 21}, "electron_density_of_states_mass_mₑ": 3.4, "effective_density_of_conduction_states_at_300_K_per_cm3": 1.6e+20, "conduction_bottom_at": "near k = (0, 0.47, 0)", "distance_to_the_next_conduction_band_eV": 0.26, "hole_mass_mₑ": 4.4, "hole_masses_by_direction_mₑ": {"along c": 2.4, "along b": 4.1, "normal to the bc plane": "over 50"}, "hole_density_of_states_mass_mₑ": 3.8, "effective_density_of_valence_states_at_300_K_per_cm3": 1.9e+20, "valence_top_at": "Γ", "distance_to_the_next_valence_band_eV": 0.24}, "ground_state": {"method": "r²SCAN+rVV10", "program": "dft", "energy_above_hull_meV_per_atom": 322, "magnetic_order": "none"}, "notes_on_the_results": {"notes": ["Holes, whose edge lies at Γ: 2.35 mₑ along c, 4.09 along b and 56 normal to the bc plane, with a harmonic mean of 4.36. Their density-of-states mass, with all bands and valleys, is 3.79 mₑ. At the edge's own wavevector, the next band lies 0.45 eV lower. Among the states within 0.1 eV of the edge, that vertical distance falls to about 0.24 eV.", "The remaining notes are on the crystal's structure and ground state.", "Its volume ends 8% smaller and its cell's b ends 7% shorter than in the measured structure from which it began. The calculation leaves out thermal and zero-point expansion."], "on_the_method": {"known_error": "We have no test on crystals of molecules or on bands as narrow as its holes', whose masses depend strongly on the functional, and whose real carriers often hop as small polarons."}}, "run_times": {"this_property": ["r²SCAN+rVV10 single point with band energies, 6 runs (64 atoms, 15 k-points): from 5 s (bands at 1 k-point) to 2.4 min (bands at 320 k-points) on 16 vCPUs, summing to 4.9 min.", "BoltzTraP2, band interpolation and Boltzmann transport (64 atoms, 4 bands, 337 irreducible k-points): 3 s on 4 vCPUs (AMD EPYC).", "Together these used 79 vCPU-minutes."]}}